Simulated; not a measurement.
{"formula": "TiSnTe6", "space_group": "C2/m", "property": "Mössbauer parameters", "of": {"nucleus": "119Sn"}, "method": {"name": "r²SCAN+rVV10", "program": "dft", "known_error": "In our tests its isomer shifts missed 27 measured ones by 0.12 mm/s on average, and its splittings were typically a quarter off, and too large for tin(II)."}, "notes": ["The parameters are for atoms at rest. Velocities are for the γ ray of 23.87 keV. The splitting has the sign of eQVzz, for the excited level's tabulated quadrupole moment Q of −132 mb (Stone, IAEA, INDC(NDS)-0833, 2021).", "The isomer shift is against CaSnO₃ or SnO₂, from the density at the nucleus by a straight line that is fitted to the measured shifts of 27 sites. How well it ranks similar crystals hasn't been tested.", "Spin–orbit coupling is left out, which can move the gradients at and beside Sn and Te. In our tests it moved some heavy elements' by next to nothing, and Bi's in Bi₂Se₃ by over half."], "caution": "The crystal's structure or ground state is in some doubt; see the notes after the results.", "values": {"sites": {"Sn": {"isomer_shift_mm_per_s": 2.62, "quadrupole_splitting_mm_per_s": 1.42, "Vzz_1e21_V_per_m2": -17.0, "asymmetry": 0.19, "Vzz_axis": "towards a neighbouring Ti"}}}, "structure": {"cell": {"a": 14.401, "b": 3.962, "c": 18.115, "beta": 105.63}, "sites": [["Ti", "4i", 0.2387, 0, 0.2513], ["Sn", "4i", 0.217, 0, 0.4012], ["Te", "4i", 0.0914, 0, 0.1118], ["Te", "4i", 0.1256, 0, 0.6645], ["Te", "4i", 0.1827, 0, 0.8264], ["Te", "4i", 0.3459, 0, 0.9827], ["Te", "4i", 0.3844, 0, 0.5361], ["Te", "4i", 0.4123, 0, 0.755]], "relaxed_in": "r²SCAN+rVV10", "starting_structure": "a calculated one from the Open Quantum Materials Database"}, "ground_state": {"method": "r²SCAN+rVV10", "program": "dft", "energy_above_hull_meV_per_atom": 9, "magnetic_order": "none"}, "notes_on_the_results": {"notes": ["By Löwdin's projections, Sn's valence shell holds 1.63 s and 2.24 p electrons, of which the p orbital along the axis of Vzz holds 0.87 electrons, and the two across it 0.69 each on average. These counts move charge from anions to cations, so they compare only between sites with like neighbours, and to about 0.03 electron. In our tests an imbalance of under 0.2 electron followed the gradient poorly. In a few test crystals an s electron was worth about +3.6 mm/s of shift, and a p electron −0.4.", "The remaining notes are on the crystal's structure and ground state.", "In r²SCAN+rVV10, a gap as narrow as this crystal's is often half the real one, or less."]}, "run_times": {"this_property": ["r²SCAN+rVV10 single point with electric field gradients (16 atoms, 90 k-points): 19 s on 16 vCPUs (AMD EPYC).", "r²SCAN+rVV10 single point (16 atoms, 90 k-points): 26 s on 16 vCPUs (AMD EPYC).", "Together these used 12 vCPU-minutes."]}}